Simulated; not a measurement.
{"formula": "Eu6AsO12", "space_group": "R-3", "property": "relaxed structure and formation energy", "method": {"name": "r²SCAN", "program": "dft", "known_error": "On oxides and halides in our tests, it missed measured formation enthalpies by 0.07 eV per atom and volumes by 1% on average. Its competing phases and elements may have used any of our builds. Put on one zero, their energies agreed within 0.13 meV per atom in nine of ten, but about one magnetic run in fifty ended in another state."}, "notes": ["The hull is built from a list of measured and predicted phases of these elements, in the same method. Most of those were relaxed by a learned potential and then loosely by DFT, which in a few left the potential's cell as it was.", "The states at the Fermi level are averaged over about 0.1 eV.", "A label such as O1 counts that element's sites, in the structure's order.", "Our list of phases has no other structure of this formula, so none was compared.", "r²SCAN can make the volume of a compound of divalent Eu 5% too small. It also binds trivalent Eu too weakly, by about 0.6 eV for each Eu atom beyond its usual error, in our test against measurement.", "r²SCAN can choose the wrong magnetic order in a metal."], "caution": "Some of these results are doubtful; see the notes after them.", "structure": {"cell": {"a": 9.796, "c": 9.456}, "sites": [["Eu", "18f", 0.0511, 0.2594, 0.6548], ["As", "3a", 0, 0, 0], ["O", "18f", 0.0345, 0.2273, 0.4037], ["O", "18f", 0.0436, 0.1792, 0.894]], "relaxed_in": "r²SCAN", "before_relaxation": {"source": "a guess, made by putting other elements into a known structure and scaling its cell", "space_group": "R-3", "cell": {"a": 9.882, "c": 9.41}, "sites": [["Eu", "18f", 0.0484, 0.2569, 0.6514], ["As", "3a", 0, 0, 0], ["O", "18f", 0.0363, 0.2255, 0.4026], ["O", "18f", 0.0419, 0.1958, 0.8908]]}}, "values": {"formation_energy_eV_per_atom": -2.781, "energy_above_hull_meV_per_atom": 15, "cohesive_energy_eV_per_atom": 5.42, "band_gap_eV": 0.0, "states_at_fermi_level_per_eV_per_atom": 0.52, "unenhanced_sommerfeld_coefficient_mJ_per_K2_per_mol_of_atoms": 1.22, "density_g_per_cm3": 7.47, "volume_Å3_per_atom": 13.79, "magnetic_order": "ferromagnetic", "kind_of_order_is_decided_in_this_method": true, "net_moment_μB_per_formula_unit": 35.0, "dimensions_of_bonding": 3, "is_polar": false, "nearest_neighbours_Å": {"As–O": 1.88, "Eu–O": 2.2}, "neighbours": {"Eu": "7 O at 2.20 to 2.54 Å", "As": "6 O at 1.88 Å [AsO₆ octahedron, angles 86 to 94°]", "O1": "4 Eu at 2.20 to 2.39 Å", "O2": "1 As at 1.88 Å and 3 Eu (1 at 2.38, 1 at 2.49 and 1 at 2.54 Å)"}, "shortest_distances_of_other_pairs_Å": {"Eu–Eu": 3.55}, "lowest_mixture_of_other_formulas": [{"formula": "Eu2O3", "space_group": "Ia-3", "share_of_atoms": 0.526, "formation_energy_eV_per_atom": -3.137}, {"formula": "EuAsO4", "space_group": "I4_1/a", "share_of_atoms": 0.316, "formation_energy_eV_per_atom": -2.302, "structure_is_by_analogy": true}, {"formula": "EuO2", "space_group": "C2/m", "share_of_atoms": 0.158, "formation_energy_eV_per_atom": -2.653, "structure_is_by_analogy": true}], "energy_above_that_mixture_meV_per_atom": 15}, "notes_on_the_results": {"notes": ["DFT reaches this structure both by itself and after a learned potential has taken the relaxation's first steps. No distortion of lower symmetry was looked for, except any that an order of spins or orbitals brings, so the crystal may be unstable against one.", "Through its 7 O, Eu shares edges with 8 Eu and 1 As, and corners with 2 Eu and 1 As. Through its 6 O, As shares edges with 6 Eu, and corners with 6 Eu.", "The formation energy is relative to distorted bcc Eu (antiferromagnetic in r²SCAN), black As (not its usual form) and O₂ molecules.", "The EuAsO₄ in the mixture lies 9 meV per atom below a measured form, which is in space group I4_1/amd (COD 8103016).", "Its Eu has a moment of about 6 μB, which marks it as trivalent, or nearly so. The real trivalent ion has no moment in its ground state, since its orbital moment, which is left out here, cancels its spin. r²SCAN also puts its one empty majority-spin 4f level at or just above the Fermi level, which closes any real gap or makes it far too narrow.", "It has no gap, as the valence and conduction bands overlap, by at least 0.12 eV. r²SCAN puts europium's filled 4f states too high, which often closes a gap, and then makes its magnetic order unreliable. In that functional the crystal's electrons nearly fill whole bands, so the real one may well be a semiconductor."]}, "run_times": {"relaxation_and_ground_state": ["The learned potential PET-OMat, first guess at the structure, which DFT may not use (19 atoms): 9 s on 4 vCPUs (AMD EPYC).", "r²SCAN single point, 2 runs (19 atoms, 54 k-points, spin-polarised): 25 to 35 s each on 4 vCPUs (Intel Xeon).", "r²SCAN single point, 16 runs (spin-polarised): from 9 s (19 atoms, 100 k-points, light settings) to 3.5 min (76 atoms, 108 k-points) on 16 vCPUs (Intel Xeon), summing to 11 min.", "r²SCAN relaxation, 4 runs (spin-polarised): from 15 s (19 atoms, 4×4×4 k-mesh, 5 steps) to 3.6 min (76 atoms, 49 k-points, 5 steps) on 16 vCPUs (Intel Xeon), summing to 6.0 min.", "r²SCAN single point with band energies, 2 runs (19 atoms, 432 k-points, spin-polarised): 35 s (bands at 15 k-points) and 89 s (bands at 172 k-points) on 16 vCPUs (Intel Xeon).", "Together these used 5.1 vCPU-hours."]}}